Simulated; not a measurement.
{"formula": "Ca2PdAuAs2", "space_group": "P-6m2", "property": "surface energy and work function", "of": {"face": "(0 0 0 1)", "termination": "half a plane of AuAs, with Ca at 2.14 Å beneath it as cut"}, "method": {"name": "r²SCAN on a slab", "program": "dft", "known_error": "In our r²SCAN tests, work functions were 0.2 eV too low on average and up to 0.7 (37 faces of 16 crystals), and five elements' mean surface energies within 21% of measurement; compounds' are untested."}, "notes": ["The surface stress is rough: in our test on one face of a metal, it went from 0.8 to 1.9 N/m with the mesh and the thickness.", "The cut leaves half of one plane on each side, and a face that ends in a whole plane can have very different values.", "The cut breaks 18.7 Ca–As (3.28 Å) and 6.2 Au–As (2.48 Å) bonds per nm², for the two new faces together.", "The slab is bare and stoichiometric. A learned potential (PET-OMat) chose its cut and starting positions, from which r²SCAN relaxed it. A reconstruction may have been missed, and no other thickness was tried.", "The values leave out spin–orbit coupling."], "values": {"surface_energy_J_per_m2": 1.06, "work_function_eV": 5.04, "tensile_surface_stress_averaged_over_directions_N_per_m": -0.4, "outer_atoms_move_out_from_slab_middle_A": {"Au": -0.09, "As": -0.16}}, "structure": {"cell": {"a": 4.302, "c": 8.229}, "sites": [["Ca", "2g", 0, 0, 0.2401], ["Pd", "1c", "1/3", "2/3", 0], ["Au", "1f", "2/3", "1/3", 0.5], ["As", "1d", "1/3", "2/3", 0.5], ["As", "1e", "2/3", "1/3", 0]], "relaxed_in": "r²SCAN", "starting_structure": "a calculated one from the Open Quantum Materials Database", "slab": {"atoms": 24, "thickness_A": 16.5, "surface_cell": {"a": 4.3, "b": 7.45, "gamma": 90.0}}}, "ground_state": {"method": "r²SCAN", "program": "dft", "energy_above_hull_meV_per_atom": 0, "magnetic_order": "none"}, "notes_on_the_results": {"notes": ["Another cut of this face gives 1.15 J/m², as the mean of its two sides.", "Another cut of this face gives 1.02 J/m², as the mean of its two sides."]}, "run_times": {"this_property": ["The learned potential PET-OMat, first guess at the structure, which DFT may not use (6 atoms): 11 s on 4 vCPUs (AMD EPYC).", "The learned potential PET-OMat, screening and relaxations of candidate slabs, 3 runs (at most 112 atoms): from 49 s (1 face) to 6.7 min (13 faces) on 16 vCPUs (AMD EPYC), summing to 9.4 min.", "r²SCAN relaxation in a fixed cell, 7 runs (cell with vacuum): from 20 s (12 atoms, 81 k-points, 4 steps) to 4.2 min (48 atoms, 25 k-points, 8 steps) on 16 vCPUs (Intel Xeon), summing to 16 min.", "r²SCAN single point, 9 runs: from 26 s (12 atoms, 832 k-points) to 2.7 min (48 atoms, 49 k-points, cell with vacuum) on 16 vCPUs (Intel Xeon), summing to 13 min.", "r²SCAN single point, 4 runs: from 32 s (6 atoms, 1,352 k-points) to 2.6 min (6 atoms, 1,560 k-points) on 4 vCPUs (Intel Xeon), summing to 5.7 min.", "Together these used 11 vCPU-hours.", "These runs were for 7 cuts of its faces together."]}}